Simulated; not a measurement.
{"formula": "SrZnF4", "space_group": "I4_1/a", "property": "point defect", "of": {"defect": "interstitial Zn"}, "method": {"name": "r²SCAN supercell at one k-point, searched from several starting structures in PBEsol, relaxed in VASP, given its energies by single points in our DFT code, corrected for its size, and set against HSE06's band edges", "program": "VASP 6.6.1 for the supercells' structures, with our DFT code for their energies, our DFT code for the band edges and the permittivity, and pydefect 0.10.1 for the correction", "known_error": "This sort of defect wasn't checked systematically, but donors' levels deeper than 0.1 eV were 0.4 eV from measured ones on average, and anion vacancies' 0.6 eV; formation energies were 0.5 eV off for Schottky and Frenkel pairs, nearly all in halides, and a like calculation of neutral oxygen vacancies was 0.8 eV off. All those tests but the oxygen vacancies' had VASP's energies for the supercells, and not our DFT code's. The cells weren't relaxed again in our DFT code, which would usually change the energies only slightly."}, "notes": ["Charges from +2 to 0 were calculated, in a supercell of 60 atoms whose images lie 10.4 Å apart. There, at one mean-value k-point, away from Γ, VASP relaxed seven defect structures with PBEsol, and then, with r²SCAN, the best at each charge that the defect held. A relaxation stops, often at its first step in the second functional, once it is predicted to gain under 4 meV more in the first or 8 meV in the second, and that gain is counted. One that runs out of steps may have up to 50 meV left. The size correction (after Kumagai and Oba) uses a static permittivity of 8.0 to 11.6 by axis.", "Only its likeliest places were calculated, so a lower one may have been missed. Only the nearest neighbours are listed, so longer bonds may be left out. HSE06 often makes so wide a gap too narrow, by a few tenths of an eV or, in the widest, by over 2 eV, so levels may lie further from one edge or both than is given, and one just inside the true gap may be missed. The edges' error also passes into the formation energies of charged states, and of those with a shallow or localised carrier.", "The remaining notes are on the crystal's structure and ground state.", "The gap of a halide in r²SCAN is typically 25 to 35% too narrow, by our tests."], "caution": "Some of these results are doubtful; see the notes after them.", "structure": {"origin_choice": 2, "cell": {"a": 5.445, "c": 11.635}, "sites": [["Sr", "4a", 0, 0.25, 0.125], ["Zn", "4b", 0, 0.25, 0.625], ["F", "16f", 0.1638, -0.0036, 0.7103]], "relaxed_in": "r²SCAN", "starting_structure": "a measured one from the Crystallography Open Database"}, "values": {"host_band_gap_eV": 7.6, "stable_charges": [2, 0], "further_charges_may_be_stable": true, "transition_levels": [{"charges": "+2/0", "above_valence_band_eV": 5.45, "below_conduction_band_eV": 2.15}], "formation_energy_with_fermi_level_at_valence_band_top_eV": {"+2": -8.49, "+1": -2.3, "0": 2.41}, "formation_energy_with_fermi_level_in_mid_gap_eV": -0.89, "growth_for_these_energies": {"favours_the_defect": "most", "chemical_potentials_from_elements_at_0_K_eV": {"Zn": 0.0}, "in_equilibrium_with": ["the phases into which the crystal would decompose, in its place", "elemental Zn"]}, "opposite_growth": {"chemical_potentials_from_elements_at_0_K_eV": {"Zn": -5.59}, "in_equilibrium_with": ["the phases into which the crystal would decompose, in its place", "F₂ gas at 1000 K and 1 bar", "solid ZnF₂ from the Materials Project"], "adds_to_formation_energy_eV": 5.59}}, "ground_state": {"method": "r²SCAN", "program": "our DFT code", "energy_above_hull_meV_per_atom": 17, "magnetic_order": "none"}, "notes_on_the_results": {"notes": ["Aligned by the mean electrostatic potential, HSE06's valence-band top lies 1.23 eV below r²SCAN's, and its conduction-band bottom 0.48 eV above r²SCAN's, whose gap is 5.89 eV with the supercell's settings. Unless it is said below, a deep level stays put while those edges move, so its depth changes by that edge's shift.", "The formation energies and levels are from single points in our DFT code with r²SCAN, at the same k-point, on the structures that VASP relaxed: the perfect cell's and the defect's at charges of +2, +1 and 0. The elements' energies are our DFT code's too, as the chemical potentials are. The structures, the spins and the orbitals that decide which states count are VASP's. So are r²SCAN's own gap and band edges above.", "The level (+2/0) takes more than one electron at once (negative U), and there the charge +1 lies 0.74 eV higher.", "At a charge of +2, it has 6 F at 1.96 to 2.09 Å, and one Zn atom has moved 0.8 Å away from it. At a charge of 0, it has 3 F at 2.01 to 2.13 Å and 1 Zn at 2.34 Å, and one F atom has moved 1.2 Å away from it.", "These energies put the crystal 17 meV per atom above its competing phases of other formulas, which is within the functional's error, so it is taken as level with them, which narrows the chemical potentials' range or fixes them.", "No run was made at a negative charge, since the search stops where PBEsol shows no level of the defect's own for more electrons, so such a state isn't ruled out.", "F₂ is taken as no richer than at 1000 K and 1 bar, and all else is at 0 K. With the Fermi level less than 4.25 eV above the valence-band top its energy is below zero, so it would form until it had pushed the Fermi level back.", "Another form of this crystal is 2 meV per atom lower, so this one may be unstable to a distortion that this supercell can't hold."]}, "run_times": {"this_property": ["Our DFT code, r²SCAN single point (12 atoms, 75 k-points): 8 s on 4 vCPUs (AMD EPYC).", "Our DFT code, HSE06 single point with band energies (12 atoms, 32 k-points, bands at 1 k-point): 25 s on 16 vCPUs (AMD EPYC).", "Our DFT code, r²SCAN single point with band energies (12 atoms, 128 k-points, bands at 4 k-points): 9 s on 4 vCPUs (AMD EPYC).", "Our DFT code, r²SCAN DFPT Γ-point phonons, permittivity and Born charges with their ground state (12 atoms, 75 k-points, further k-points of its own for the field's response): 16 s on 16 vCPUs (AMD EPYC).", "pydefect, finite-size charge corrections, 7 runs: 2 to 4 s each on 4 vCPUs (AMD EPYC), summing to 19 s.", "Our DFT code, r²SCAN single point, 4 runs (1 k-point): from 15 s (60 atoms) to 45 s (61 atoms, spin-polarised, charged cell) on 4 vCPUs (Intel Xeon), summing to 1.8 min.", "Its runs, timed or not, include those on the perfect crystal, and any on an element, but not those behind its hull of competing phases."]}}